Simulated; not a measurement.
{"formula": "Na2PbNiO4", "space_group": "P2/m", "property": "refractive index and optical absorption", "method": {"name": "r²SCAN+U by independent particles, moved to HSE06's gap, without excitons, local fields, phonons or spin–orbit coupling", "program": "dft", "known_error": "We have no test on magnets, and in our tests on 54 other crystals with direct gaps over 1.2 eV, it missed the refractive index measured below the gap by 3% on average."}, "notes": ["In a magnet one shift for all transitions is crude, and those within an ion's own shell, which colour many such crystals, are missing. If p, d or f levels of Pb form a band edge, spin–orbit coupling mixes them, which can brighten a weak or forbidden transition, though not one that parity forbids, and can shrink the spread between polarisations.", "The onsets share the error of HSE06's gap. In our tests on 44 magnetic insulators of 3d metals, HSE06 missed the measured gap, mostly an edge of absorption, by 0.7 eV on average, and was usually too wide.", "The remaining notes are on the crystal's structure and ground state.", "In our tests on oxides of divalent Mn or Ni, the gap in r²SCAN with a U was mostly too narrow, by up to 1.8 eV.", "r²SCAN+U can choose the wrong magnetic order, or give one to a crystal that really has none."], "values": {"refractive_index_at_long_wavelengths": 2.01, "electronic_permittivity": 4.05, "refractive_index_at_589_nm": 2.09, "refractive_index_at_589_nm_by_polarisation": {"nearly perpendicular to the ab plane": 1.98, "along b": 2.09, "at 8° from a": 2.19}, "birefringence_at_long_wavelengths": 0.189, "birefringence_at_589_nm": 0.218, "abbe_number": null, "onset_of_direct_absorption_at_1_per_μm_eV": 3.21, "onset_above_band_gap_eV": 0.99, "onset_of_direct_absorption_at_10_per_μm_eV": 3.8, "direct_absorption_at_589_nm_per_μm": 0, "efficiency_of_an_ideal_solar_cell_0.5_μm_thick_by_direct_absorption_percent": 2.7}, "structure": {"cell": {"a": 5.445, "b": 3.235, "c": 5.682, "beta": 108.14}, "sites": [["Na", "1a", 0, 0, 0], ["Na", "1e", 0.5, 0.5, 0], ["Pb", "1f", 0, 0.5, 0.5], ["Ni", "1g", 0.5, 0, 0.5], ["O", "2m", 0.2487, 0, 0.7202], ["O", "2n", 0.2668, 0.5, 0.294]], "relaxed_in": "r²SCAN+U (U = 2.4 eV on Ni)", "starting_structure": "a calculated one from the Alexandria database"}, "ground_state": {"method": "r²SCAN+U", "program": "dft", "energy_above_hull_meV_per_atom": 21, "magnetic_order": "antiferromagnetic"}, "notes_on_the_results": {"notes": ["Every transition is moved up by 0.93 eV, which makes the least direct gap 2.25 eV, as in HSE06. The band gap in HSE06 is 2.22 eV, and without phonons nothing is absorbed between the two.", "The transition across r²SCAN+U's least direct gap is forbidden or nearly so: its Kane energy 2|p|²/m is under 0.01 eV. The first transition at that point whose mean Kane energy is 1 eV or more lies 1.39 eV higher.", "Direct absorption that is under 1 per μm, but can still matter in a thick piece, begins at the least direct gap of 2.25 eV.", "Some polarisation reaches 1 per μm at 3.17 eV, and at 3.52 eV all of them do, a spread of 0.35 eV. The first polarisation lies along b and the last at 34° from c, 90° apart.", "Up to 9 eV, the mean ε₂, smoothed by 0.1 eV, has peaks of 3.3 at 5.3 eV, 4.0 at 6.3 eV and 3.6 at 7.6 eV.", "The mean index rises by 0.0667 from 656 to 486 nm, for an Abbe number of 16.3, which doesn't count, since the crystal absorbs at or near those wavelengths.", "Sunlight (AM1.5G) offers 10.3 mA/cm² above the band gap of 2.22 eV, of which a film 500 nm thick on a mirror, with no reflection at its front, absorbs 1.6. With only the radiative loss of a perfect absorber with that gap, a film's efficiency would be 2.7%."]}, "run_times": {"this_property": ["HSE06 single point with band energies (16 atoms, 48 k-points, bands at 5 k-points, spin-polarised): 59 s on 16 vCPUs (Intel Xeon).", "r²SCAN+U single point with independent-particle optics (16 atoms, 192 k-points, 96-point k-mesh for the optics, 128 bands, k·p interpolation between the k-points, spin-polarised): 21 s on 16 vCPUs (AMD EPYC).", "r²SCAN+U single point with independent-particle optics (16 atoms, 192 k-points, 1 k-point for the optics, 31 empty bands, spin-polarised): 30 s on 16 vCPUs (Intel Xeon).", "Together these used 29 vCPU-minutes."]}}